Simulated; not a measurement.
{"formula": "NaSc(BH4)4", "space_group": "Cmcm", "property": "dielectric response", "method": {"name": "r²SCAN perturbation theory, at 0 K", "program": "dft"}, "notes": ["Harmonic stretches of bonds to H lie several per cent above the real ones.", "The indices and the reflectance, at normal incidence, hold well below the gap and above the vibrations, and the polarisability is by Clausius and Mossotti's relation. A single permittivity is a mean over directions, and the single index and the reflectance follow from the mean electronic permittivity. The principal indices are listed lowest first, and the birefringence is their spread.", "Tensors have x along a and y in the plane of a and b, and a Born tensor is that of the atom at its site's listed position, with a row for each direction of the field. An element's sites are numbered in the structure's order.", "The listed frequencies are harmonic, at Γ and transverse, with each degenerate set given once, and a negative one is imaginary. Stability away from Γ wasn't calculated.", "The remaining notes are on the crystal's structure and ground state.", "The gap in r²SCAN is typically 20 to 30% too narrow, by our tests."], "values": {"static_permittivity": null, "electronic_permittivity": 2.5, "ionic_permittivity": null, "refractive_index": 1.58, "principal_refractive_indices": [1.578, 1.579, 1.588], "birefringence": 0.01, "reflectance_below_the_gap": 0.051, "electronic_polarisability_Å3_per_formula_unit": 17.0, "static_permittivity_tensor": null, "electronic_permittivity_tensor": [[2.52, 0, 0], [0, 2.49, 0], [0, 0, 2.49]], "born_charges_e": [{"site": "Na", "mean": 1.22, "tensor": [[1.25, 0, 0], [0, 1.28, -0.2], [0, 0.17, 1.14]]}, {"site": "Sc", "mean": 2.62, "tensor": [[2.65, 0, 0], [0, 2.62, 0], [0, 0, 2.59]]}, {"site": "B1", "mean": 0.01, "tensor": [[0.05, 0, 0], [0, -0.07, 0.04], [0, -0.02, 0.06]]}, {"site": "B2", "mean": 0.0, "tensor": [[0.02, 0.08, 0], [-0.03, 0.04, 0], [0, 0, -0.04]]}, {"site": "H1", "mean": -0.16, "tensor": [[-0.03, 0, 0], [0, -0.21, 0.2], [0, 0.2, -0.26]]}, {"site": "H2", "mean": -0.25, "tensor": [[-0.08, 0, 0], [0, -0.4, -0.05], [0, -0.19, -0.26]]}, {"site": "H3", "mean": -0.22, "tensor": [[-0.42, 0.23, 0], [0.2, -0.14, 0], [0, 0, -0.08]]}, {"site": "H4", "mean": -0.26, "tensor": [[-0.3, 0.23, 0], [0.07, -0.4, 0], [0, 0, -0.08]]}, {"site": "H5", "mean": -0.26, "tensor": [[-0.21, 0.05, -0.07], [0, -0.2, -0.16], [-0.16, -0.11, -0.36]]}, {"site": "H6", "mean": -0.26, "tensor": [[-0.38, -0.11, -0.15], [-0.15, -0.18, -0.01], [-0.07, 0.06, -0.23]]}], "infrared_active_frequencies_cm-1": [42, 52, 72, 102, 115, 129, 163, 207, 218, 239, 241, 253, 254, 388, 423, 433, 446, 467, 469, 478, 499, 537, 570, 1081, 1085, 1104, 1106, 1118, 1119, 1181, 1181, 1187, 1223, 1252, 1253, 1280, 1281, 1284, 1292, 2320, 2330, 2342, 2348, 2351, 2363, 2377, 2379, 2390, 2390, 2542, 2567, 2590, 2593], "permittivity_that_each_adds": null, "other_optical_frequencies_cm-1": [-155, -114, -9, 53, 75, 75, 76, 90, 136, 176, 197, 203, 211, 219, 229, 234, 243, 244, 246, 248, 391, 394, 408, 431, 439, 449, 461, 461, 476, 476, 484, 498, 533, 566, 1080, 1081, 1081, 1089, 1102, 1102, 1102, 1103, 1119, 1124, 1178, 1184, 1184, 1226, 1248, 1249, 1250, 1253, 1275, 1277, 1279, 1283, 1284, 1289, 2320, 2326, 2334, 2339, 2340, 2349, 2353, 2362, 2370, 2374, 2379, 2380, 2394, 2400, 2542, 2569, 2591, 2591], "highest_polar_longitudinal_frequency_cm-1": 2597}, "structure": {"cell": {"a": 8.065, "b": 11.863, "c": 8.91}, "sites": [["Na", "4a", 0, 0, 0], ["Sc", "4c", 0, 0.35, 0.25], ["B", "8f", 0, 0.2386, 0.0387], ["B", "8g", 0.2347, 0.4632, 0.25], ["H", "8f", 0, 0.1835, 0.5737], ["H", "8f", 0, 0.3395, 0.0078], ["H", "8g", 0.1411, 0.019, 0.25], ["H", "8g", 0.2345, 0.8618, 0.25], ["H", "16h", 0.1226, 0.2217, 0.1182], ["H", "16h", 0.1486, 0.4826, 0.1394]], "relaxed_in": "r²SCAN", "starting_structure": "a calculated one from the Materials Project"}, "ground_state": {"method": "r²SCAN", "program": "dft", "energy_above_hull_meV_per_atom": 0, "magnetic_order": "none"}, "notes_on_the_results": {"notes": ["The static permittivity is too unsure to count as a result. A vibration at Γ is imaginary, at 155i cm⁻¹, so in r²SCAN the crystal would distort, unless zero-point motion or heat holds it. The ions' response holds only at a minimum. Moving the atoms along the vibration at 155i cm⁻¹ would lower the space group to C2/c. As calculated, the static permittivity would be 17.6 along a, 4.58 along b and 6.39 along c, with a mean of 9.54.", "The lowest optical vibration's kinetic energy is 96% H, and the highest one's 91% H.", "By site, the lowest vibration's kinetic energy is 44% H6, 20% H5 and 19% H4.", "The structure's symmetry forbids piezoelectricity."], "on_the_method": {"known_error": "In our tests against measurements, in r²SCAN, electronic permittivities under 5, in transition metals' compounds, were typically 10% off (4 crystals)."}}, "run_times": {"this_property": ["r²SCAN DFPT Γ-point phonons, permittivity and Born charges with their ground state (44 atoms, 36 k-points, further k-points of its own for the field's response): 46 s on 16 vCPUs (AMD EPYC)."]}}